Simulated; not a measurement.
{"formula": "MgRhF6", "space_group": "R-3", "property": "barrier to an ion's migration", "of": {"ion": "F", "charge": -1, "mechanism": "vacancy", "path": "the easiest"}, "method": {"name": "HSE06 in a supercell, on paths from nudged elastic bands in the learned potential PET-OMat", "program": "The DFT code, with UPET 0.3.1 and ASE 3.30 for the paths", "known_error": "In our tests on 21 barriers of charged defects in insulators, nearly all of them vacancies, HSE06 missed the measured one by 0.16 eV on average and was too low in 17, where r²SCAN missed by 0.13 eV; none of those tests was on a magnet."}, "notes": ["The barrier is the least energy, above the lowest form of one isolated vacancy, at which the hops that were found join into an endless path. The energy to make the vacancy, its binding to other defects, and zero-point motion are left out.", "The potential's own figures and the size corrections come from structures that the learned potential PET-OMat relaxed and DFT didn't. The potential was trained on PBE, and has no notion of charge.", "Each energy has its own size correction, for the strain between the defect and its periodic copies, which the potential finds in a cell of 256 atoms.", "HSE06 samples the supercell's whole zone with a mesh of 9 k-points.", "The search follows a limited number of forms and hops, and can miss a lower path.", "Fixed settings of the search for hops, unless a run says otherwise: BFGS relaxes the defect's forms to 0.015 eV/Å or for 150 steps, whichever comes first. Each hop is first relaxed halfway along, in up to 5 of the roomiest ways past the atoms in between. Only hops that may bear on a barrier, and a few more, get a band, by one of those ways. Another way gets one only if its middle lies below that band's top, so a lower way can be missed. A band starts with 5 to 9 images between its ends, and has springs of 1 eV/Å² and the improved tangent. FIRE moves it to 0.3 eV/Å or for 25 steps, and then, with its top image climbing and looser limits for the others, to 0.04 eV/Å or for 80 steps. A band that passes a resting place is split there. A top image that hasn't settled is then moved on its own, by BFGS. A hop is given up if its ends relax to other places, if over 0.12 eV/Å is left on its top image, or if an atom jumps over 2.2 Å between images. In a larger cell BFGS relaxes each form and saddle to 0.01 eV/Å or for 110 steps, with a saddle kept from moving along its unstable mode, or along its band if none is found. It counts as lost there if its fastest atom's distance to one of its 4 nearest neighbours changes by over 0.3 Å. Any band still running 120 minutes into the search is stopped, and so is any relaxation at 180 minutes.", "Fixed settings of the denser bands in PET-OMat: up to 12 hops that still have no saddle, and may decide the easiest path or the barrier that was asked for, get such bands from two starts, and keep the lower. Those have 7 to 35 images between their ends, whatever number the run has set, and springs of 5 eV/Å². FIRE moves them whole for up to 250 steps, and only then do their top images climb, by BFGS. They are given up 220 minutes into the search, and in this potential the search's other two limits on time are 180 minutes longer than usual.", "Fixed settings of DFT's correction of a hop: it takes up to 10 quasi-Newton steps, which start from the potential's force constants and move no atom over 0.2 Å. They end once the next is predicted to change the energy by under 0.02 eV, or 0.06 after the last that is allowed, and that change is added. A saddle whose first forces reach 0.15 eV/Å (rms) is also tested by a step off it, if any step is left. HSE06 takes its own such steps after the semilocal functional's, from that one's geometry and force constants wherever it has settled the cell.", "The remaining notes are on the crystal's structure and ground state.", "r²SCAN can choose the wrong magnetic order, or give one to a crystal that really has none."], "caution": "Some of these results are doubtful; see the notes after them.", "values": {"barrier_eV": 0.66, "path_crosses_the_crystal": "in the ab plane", "hops_calculated_in_DFT": [{"between": "two F sites", "length_Å": 2.81, "direction": "in the ab plane", "saddle_above_the_lowest_form_eV": 0.66}, {"between": "two F sites", "length_Å": 2.69, "direction": "in the ab plane", "saddle_above_the_lowest_form_eV": 0.66}], "neighbours_of_the_moving_ion": {"at_the_limiting_saddle": "1 Rh at 1.83 Å and 1 Mg at 2.38 Å", "nearest_other_atom_there": "F at 2.39 Å", "nearest_Rh_there_had_they_not_moved": "1.66 Å", "nearest_Rh_when_it_is_on_its_lattice_site": "1 at 1.91 Å"}, "size_correction_in_the_barrier_eV": -0.07, "by_the_learned_potential_alone": {"barrier_eV": 0.69, "energies_along_the_limiting_hop_without_size_correction_eV": [0.0, 0.2, 0.58, 0.76, 0.48, 0.15, 0.01], "limiting_hop_bows_by_Å": 0.4}}, "structure": {"cell": {"a": 4.995, "c": 13.551}, "sites": [["Mg", "3a", 0, 0, 0], ["Rh", "3b", 0, 0, 0.5], ["F", "18f", 0.0089, 0.3706, 0.2491]], "relaxed_in": "r²SCAN", "starting_structure": "a calculated one from the Materials Project"}, "ground_state": {"method": "r²SCAN", "program": "dft", "energy_above_hull_meV_per_atom": 0, "magnetic_order": "ferromagnetic", "kind_of_order_is_decided_in_this_method": false}, "notes_on_the_results": {"notes": ["The supercell has 64 atoms and repeats every 10.0 Å, with the crystal's lattice held. The vacancy is made by removing F⁻, against a uniform background charge, so no polaron goes with it. The lattice is r²SCAN's, and HSE06's own could give another barrier. The potential has no notion of charge, so its own energies may be those of another charge.", "For comparison, r²SCAN by the DFT code puts the limiting saddle 0.67 eV above the same form of the vacancy, with the same correction for the cell's size, where HSE06 has 0.66.", "The supercell's net moment is 8.0 μB with the vacancy at rest, and 8.0 at the saddle. Each was started from one pattern of spins, and other states of the spins or orbitals, which weren't searched, could shift the barrier.", "On the vacancy as r²SCAN had relaxed it, HSE06 found forces of 0.39 eV/Å (rms), and took 2 steps, which moved atoms by up to 0.05 Å. On the saddle as r²SCAN had relaxed it, HSE06 found forces of 0.36 eV/Å (rms), and took 2 steps, which moved atoms by up to 0.06 Å.", "Of 9 candidate hops, the potential has a finished band for 7. With no correction for the cell's size, it has the limiting hop's top at 0.76 eV. The lowest hops that this calculation left to the potential are one of 2.72 Å, with its top at 0.80 eV; one of 2.94 Å, at 0.96 eV; one of 2.80 Å, at 1.00 eV. Those with no finished band include one of 3.83 Å, whose roughly relaxed middle lies at 2.73 eV.", "HSE06's barrier was sought only for the easiest path. In the semilocal functional, the easiest path takes 0.67 eV, and joining hops into one network in all three directions takes 1.00 eV, by a calculation that rests partly on structures which only the potential relaxed.", "To the potential this lattice is squeezed, with a mean pressure of 2.5 GPa, which can shift its own values. PET-OMat takes no spins as input, and learned mostly from parallel ones.", "In the supercell the potential has 0.76 eV for the saddle that limits its own easiest path, and on the same structures, with no atom moved, a second potential, MACE-MPA-0, has 0.86 eV.", "The remaining notes are on the crystal's structure and ground state.", "The magnetic order is undecided, since the lowest states are too close to rank with confidence.", "The gap depends on the order: in r²SCAN and on the same k-points, another state, with opposed spins and no net moment, has a gap that is 0.11 eV wider.", "Without a U, the gap in r²SCAN of a compound with moments on an open d shell can be several times too narrow.", "The ground state leaves out spin–orbit coupling, which is strong on Rh, and can change or remove the moments, and with them the order and any gap."]}, "run_times": {"this_property": ["PBEsol+U single point, 2 runs (8 atoms, 3×3×3 k-mesh, spin-polarised): 4 s each on 4 vCPUs (AMD EPYC).", "PBEsol+U search for the lowest filling of the orbitals (8 atoms, 3×3×3 k-mesh, spin-polarised, light settings): 17 s on 4 vCPUs (AMD EPYC).", "HSE06 single point, 2 runs (8 atoms, 98 k-points, spin-polarised): 14 to 15 s each on 16 vCPUs (AMD EPYC).", "HSE06 single point, 11 runs (63 atoms, 9 k-points, spin-polarised, charged cell): 2.4 to 3.9 min each on 32 vCPUs (AMD EPYC), summing to 32 min.", "r²SCAN single point (8 atoms, 98 k-points, spin-polarised): 7 s on 4 vCPUs (AMD EPYC).", "r²SCAN single point, 9 runs (63 atoms, 9 k-points, spin-polarised, charged cell): 33 to 45 s each on 16 vCPUs (AMD EPYC), summing to 6.1 min.", "The learned potential PET-OMat, relaxations and nudged elastic bands for a vacancy's hops, then single points of the smaller cell in MACE-MPA-0 (63 atoms, at least 7 paths, minima and saddles relaxed again with 255 atoms): 5.1 min on 16 vCPUs (AMD EPYC).", "The learned potential PET-OMat, finite-difference Hessian to precondition DFT's steps, 3 runs (63 atoms): 41 to 42 s each on 4 vCPUs (AMD EPYC), summing to 2.1 min.", "Together these used 20 vCPU-hours."]}}